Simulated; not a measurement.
{"material": "amorphous Nb₀.₉Mg₀.₁O₂.₀₁N₀.₂₂ on GaN", "family": "amorphous insulators on GaN and silicon carbide", "design": {"channel": "GaN", "host": "Nb", "guest": "Mg", "share": 0.1, "nitrogen": 0.1}, "what": "one periodic stack of amorphous Nb₀.₉Mg₀.₁O₂.₀₁N₀.₂₂ and GaN(0001), with two interfaces", "formula": "Ga120Mg3Nb30H18N128O75", "method": "Quenched from the melt with the learned potential PET-MAD, and partly relaxed in r²SCAN with the channel's inner planes held. The barriers use this stack's line-up, HSE06 edges for the channel, and dielectric-dependent PBE0 edges for the vibrating glass. The channel is two mirrored halves, whose backs are capped with hydrogen and face each other across a gap.", "check_against_measurements": {"summary": "Barriers for holes were compared with 18 photoemission values from three groups, mostly of simple oxides on GaN. A change of insulator within one group's values was 0.63 eV off, against 1.03 eV for predicting no change, but among the metal oxides alone it was hardly better than predicting no change. Barriers for electrons failed the same check (1.6 eV off, no better than no change), and oxynitrides, the interface's own dipole and the other properties are unchecked.", "properties": {"barrier for holes": {"bar": "missed, with an error in a change of 0.63 eV, where 0.5 was allowed and predicting no change gives 1.03", "least_change_taken_as_resolved": "0.65 eV"}}, "failed": {"barrier for electrons": "an error in a change of 1.63 eV, against a bar of 0.50 and 1.60 for predicting no change"}}, "known_limit": "Against 12 measured cases on GaN and SiC, ten of this method's conduction edges were within about 0.8 eV, as often high as low. MgO's was about 3 eV too low, and that of an oxide of Al and Ti 1.5 eV too high. So a change in the barrier for electrons between insulators was no better than predicting none.", "caveats": ["By our own rule, a cell is partly crystallised if its cations' strongest Bragg peak is over half a perfect crystal's. Glassy ones have 0.15 to 0.4 of it, and some lie between.", "The hybrid's gaps of these glasses can miss those of real films by about 2 eV either way. Silica's is 9.9 eV against a measured 8.9 (Afanas'ev and Stesmans, 2000), and MgO's barriers on GaN are 2.3 eV for holes and 0.1 for electrons, against a measured 1.2 and 2.8 (Supardan and colleagues, 2019)."], "quench_ps": 14.1, "partly_crystallised": false, "strongest_bragg_peak_of_the_cations": 0.226, "barriers_ev": {"electrons": 0.613, "holes": 0.615}, "r2scan_gap_at_one_k_point_ev": 2.216, "largest_force_left_ev_angstrom": 0.058, "structure_from_learned_potential": {"lattice_angstrom": [[9.567, 5.524, 0.0], [-9.567, 5.524, 0.0], [0.0, 0.0, 48.442]], "sites_fractional": [["Ga", 0.0006, 0.5071, 0.579], ["Ga", 0.1634, 0.8359, 0.5779], ["Ga", 0.9967, 0.0016, 0.5787], ["Ga", 0.1683, 0.3384, 0.5795], ["Ga", 0.3341, 0.6696, 0.5771], ["Ga", 0.3285, 0.166, 0.5805], ["Ga", 0.5016, 0.4986, 0.5804], ["Ga", 0.6668, 0.8376, 0.5808], ["Ga", 0.4944, 0.0001, 0.5764], ["Ga", 0.6674, 0.334, 0.5806], ["Ga", 0.8295, 0.6667, 0.5802], ["Ga", 0.8346, 0.1724, 0.5793], ["N", 0.1667, 0.6703, 0.5654], ["N", 0.3278, 0.0026, 0.5653], ["N", 0.1626, 0.1689, 0.5662], ["N", 0.3375, 0.5021, 0.5661], ["N", 0.5015, 0.8349, 0.565], ["N", 0.5001, 0.332, 0.5669], ["N", 0.6641, 0.6681, 0.5673], ["N", 0.8311, 0.0046, 0.5662], ["N", 0.6658, 0.1687, 0.5664], ["N", 0.8312, 0.5014, 0.5662], ["N", 0.9936, 0.8333, 0.5657], ["N", 0.0026, 0.3399, 0.5664], ["Ga", 0.1664, 0.667, 0.5252], ["Ga", 0.3321, 0.0007, 0.5252], ["Ga", 0.1661, 0.1669, 0.5259], ["Ga", 0.3343, 0.4999, 0.5257], ["Ga", 0.501, 0.8333, 0.5252], ["Ga", 0.5002, 0.333, 0.5263], ["Ga", 0.6662, 0.6669, 0.5263], ["Ga", 0.8327, 0.0005, 0.5259], ["Ga", 0.6672, 0.1678, 0.5257], ["Ga", 0.8328, 0.5002, 0.5259], ["Ga", 0.9985, 0.833, 0.5256], ["Ga", 0.0008, 0.3343, 0.5258], ["N", 0.0, 0.5, 0.5124], ["N", 0.1667, 0.8333, 0.5124], ["N", 0.0, 0.0, 0.5124], ["N", 0.1667, 0.3333, 0.5124], ["N", 0.3333, 0.6667, 0.5124], ["N", 0.3333, 0.1667, 0.5124], ["N", 0.5, 0.5, 0.5124], ["N", 0.6667, 0.8333, 0.5124], ["N", 0.5, 0.0, 0.5124], ["N", 0.6667, 0.3333, 0.5124], ["N", 0.8333, 0.6667, 0.5124], ["N", 0.8333, 0.1667, 0.5124], ["Ga", 0.0, 0.5, 0.472], ["Ga", 0.1667, 0.8333, 0.472], ["Ga", 0.0, 0.0, 0.472], ["Ga", 0.1667, 0.3333, 0.472], ["Ga", 0.3333, 0.6667, 0.472], ["Ga", 0.3333, 0.1667, 0.472], ["Ga", 0.5, 0.5, 0.472], ["Ga", 0.6667, 0.8333, 0.472], ["Ga", 0.5, 0.0, 0.472], ["Ga", 0.6667, 0.3333, 0.472], ["Ga", 0.8333, 0.6667, 0.472], ["Ga", 0.8333, 0.1667, 0.472], ["N", 0.1667, 0.6667, 0.4588], ["N", 0.3333, 1.0, 0.4588], ["N", 0.1667, 0.1667, 0.4588], ["N", 0.3333, 0.5, 0.4588], ["N", 0.5, 0.8333, 0.4588], ["N", 0.5, 0.3333, 0.4588], ["N", 0.6667, 0.6667, 0.4588], ["N", 0.8333, 1.0, 0.4588], ["N", 0.6667, 0.1667, 0.4588], ["N", 0.8333, 0.5, 0.4588], ["N", 0.0, 0.8333, 0.4588], ["N", 1.0, 0.3333, 0.4588], ["Ga", 0.1667, 0.6667, 0.4184], ["Ga", 0.3333, 1.0, 0.4184], ["Ga", 0.1667, 0.1667, 0.4184], ["Ga", 0.3333, 0.5, 0.4184], ["Ga", 0.5, 0.8333, 0.4184], ["Ga", 0.5, 0.3333, 0.4184], ["Ga", 0.6667, 0.6667, 0.4184], ["Ga", 0.8333, 1.0, 0.4184], ["Ga", 0.6667, 0.1667, 0.4184], ["Ga", 0.8333, 0.5, 0.4184], ["Ga", 0.0, 0.8333, 0.4184], ["Ga", 1.0, 0.3333, 0.4184], ["N", 0.0, 0.5, 0.4051], ["N", 0.1667, 0.8333, 0.4051], ["N", 0.0, 0.0, 0.4051], ["N", 0.1667, 0.3333, 0.4051], ["N", 0.3333, 0.6667, 0.4051], ["N", 0.3333, 0.1667, 0.4051], ["N", 0.5, 0.5, 0.4051], ["N", 0.6667, 0.8333, 0.4051], ["N", 0.5, 0.0, 0.4051], ["N", 0.6667, 0.3333, 0.4051], ["N", 0.8333, 0.6667, 0.4051], ["N", 0.8333, 0.1667, 0.4051], ["Ga", 0.0, 0.5, 0.3647], ["Ga", 0.1667, 0.8333, 0.3647], ["Ga", 0.0, 0.0, 0.3647], ["Ga", 0.1667, 0.3333, 0.3647], ["Ga", 0.3333, 0.6667, 0.3647], ["Ga", 0.3333, 0.1667, 0.3647], ["Ga", 0.5, 0.5, 0.3647], ["Ga", 0.6667, 0.8333, 0.3647], ["Ga", 0.5, 0.0, 0.3647], ["Ga", 0.6667, 0.3333, 0.3647], ["Ga", 0.8333, 0.6667, 0.3647], ["Ga", 0.8333, 0.1667, 0.3647], ["N", 0.1667, 0.6667, 0.3515], ["N", 0.3333, 1.0, 0.3515], ["N", 0.1667, 0.1667, 0.3515], ["N", 0.3333, 0.5, 0.3515], ["N", 0.5, 0.8333, 0.3515], ["N", 0.5, 0.3333, 0.3515], ["N", 0.6667, 0.6667, 0.3515], ["N", 0.8333, 1.0, 0.3515], ["N", 0.6667, 0.1667, 0.3515], ["N", 0.8333, 0.5, 0.3515], ["N", 0.0, 0.8333, 0.3515], ["N", 1.0, 0.3333, 0.3515], ["H", 0.3333, 1.0, 0.3305], ["H", 0.1667, 0.1667, 0.3305], ["H", 0.3333, 0.5, 0.3305], ["H", 0.5, 0.8333, 0.3305], ["H", 0.6667, 0.6667, 0.3305], ["H", 0.6667, 0.1667, 0.3305], ["H", 0.8333, 0.5, 0.3305], ["H", 0.0, 0.8333, 0.3305], ["H", 1.0, 0.3333, 0.3305], ["Ga", 0.0039, 0.5056, 0.0023], ["Ga", 0.1754, 0.8338, 0.9979], ["Ga", 0.9983, 0.0028, 0.999], ["Ga", 0.1692, 0.3458, 0.001], ["Ga", 0.3596, 0.6827, 0.999], ["Ga", 0.3285, 0.1656, 0.0026], ["Ga", 0.4971, 0.5002, 0.9984], ["Ga", 0.6496, 0.8278, 0.999], ["Ga", 0.5057, 0.0127, 0.0013], ["Ga", 0.6697, 0.3408, 0.0014], ["Ga", 0.8375, 0.675, 0.9982], ["Ga", 0.8348, 0.1745, 0.9986], ["N", 0.1791, 0.6705, 0.0119], ["N", 0.3332, 0.0013, 0.0134], ["N", 0.1631, 0.1725, 0.0125], ["N", 0.3394, 0.5084, 0.0134], ["N", 0.5029, 0.8502, 0.0162], ["N", 0.4984, 0.3354, 0.0135], ["N", 0.666, 0.6672, 0.0116], ["N", 0.8262, 0.999, 0.0105], ["N", 0.6731, 0.1772, 0.014], ["N", 0.8353, 0.5092, 0.0132], ["N", 0.0084, 0.8389, 0.0117], ["N", 0.9994, 0.3354, 0.014], ["Ga", 0.1698, 0.6682, 0.0529], ["Ga", 0.3333, 0.9989, 0.0537], ["Ga", 0.1656, 0.1673, 0.0535], ["Ga", 0.3349, 0.5017, 0.0536], ["Ga", 0.5002, 0.835, 0.0549], ["Ga", 0.5001, 0.3343, 0.0537], ["Ga", 0.6666, 0.6664, 0.0526], ["Ga", 0.8314, 0.9996, 0.0524], ["Ga", 0.6678, 0.1677, 0.0539], ["Ga", 0.8333, 0.5016, 0.0536], ["Ga", 0.0016, 0.8339, 0.0527], ["Ga", 0.9994, 0.3329, 0.0539], ["N", 0.0, 0.5, 0.0668], ["N", 0.1667, 0.8333, 0.0668], ["N", 0.0, 0.0, 0.0668], ["N", 0.1667, 0.3333, 0.0668], ["N", 0.3333, 0.6667, 0.0668], ["N", 0.3333, 0.1667, 0.0668], ["N", 0.5, 0.5, 0.0668], ["N", 0.6667, 0.8333, 0.0668], ["N", 0.5, 0.0, 0.0668], ["N", 0.6667, 0.3333, 0.0668], ["N", 0.8333, 0.6667, 0.0668], ["N", 0.8333, 0.1667, 0.0668], ["Ga", 0.0, 0.5, 0.1072], ["Ga", 0.1667, 0.8333, 0.1072], ["Ga", 0.0, 0.0, 0.1072], ["Ga", 0.1667, 0.3333, 0.1072], ["Ga", 0.3333, 0.6667, 0.1072], ["Ga", 0.3333, 0.1667, 0.1072], ["Ga", 0.5, 0.5, 0.1072], ["Ga", 0.6667, 0.8333, 0.1072], ["Ga", 0.5, 0.0, 0.1072], ["Ga", 0.6667, 0.3333, 0.1072], ["Ga", 0.8333, 0.6667, 0.1072], ["Ga", 0.8333, 0.1667, 0.1072], ["N", 0.1667, 0.6667, 0.1204], ["N", 0.3333, 1.0, 0.1204], ["N", 0.1667, 0.1667, 0.1204], ["N", 0.3333, 0.5, 0.1204], ["N", 0.5, 0.8333, 0.1204], ["N", 0.5, 0.3333, 0.1204], ["N", 0.6667, 0.6667, 0.1204], ["N", 0.8333, 1.0, 0.1204], ["N", 0.6667, 0.1667, 0.1204], ["N", 0.8333, 0.5, 0.1204], ["N", 0.0, 0.8333, 0.1204], ["N", 1.0, 0.3333, 0.1204], ["Ga", 0.1667, 0.6667, 0.1608], ["Ga", 0.3333, 1.0, 0.1608], ["Ga", 0.1667, 0.1667, 0.1608], ["Ga", 0.3333, 0.5, 0.1608], ["Ga", 0.5, 0.8333, 0.1608], ["Ga", 0.5, 0.3333, 0.1608], ["Ga", 0.6667, 0.6667, 0.1608], ["Ga", 0.8333, 1.0, 0.1608], ["Ga", 0.6667, 0.1667, 0.1608], ["Ga", 0.8333, 0.5, 0.1608], ["Ga", 0.0, 0.8333, 0.1608], ["Ga", 1.0, 0.3333, 0.1608], ["N", 0.0, 0.5, 0.1741], ["N", 0.1667, 0.8333, 0.1741], ["N", 0.0, 0.0, 0.1741], ["N", 0.1667, 0.3333, 0.1741], ["N", 0.3333, 0.6667, 0.1741], ["N", 0.3333, 0.1667, 0.1741], ["N", 0.5, 0.5, 0.1741], ["N", 0.6667, 0.8333, 0.1741], ["N", 0.5, 0.0, 0.1741], ["N", 0.6667, 0.3333, 0.1741], ["N", 0.8333, 0.6667, 0.1741], ["N", 0.8333, 0.1667, 0.1741], ["Ga", 0.0, 0.5, 0.2145], ["Ga", 0.1667, 0.8333, 0.2145], ["Ga", 0.0, 0.0, 0.2145], ["Ga", 0.1667, 0.3333, 0.2145], ["Ga", 0.3333, 0.6667, 0.2145], ["Ga", 0.3333, 0.1667, 0.2145], ["Ga", 0.5, 0.5, 0.2145], ["Ga", 0.6667, 0.8333, 0.2145], ["Ga", 0.5, 0.0, 0.2145], ["Ga", 0.6667, 0.3333, 0.2145], ["Ga", 0.8333, 0.6667, 0.2145], ["Ga", 0.8333, 0.1667, 0.2145], ["N", 0.1667, 0.6667, 0.2277], ["N", 0.3333, 1.0, 0.2277], ["N", 0.1667, 0.1667, 0.2277], ["N", 0.3333, 0.5, 0.2277], ["N", 0.5, 0.8333, 0.2277], ["N", 0.5, 0.3333, 0.2277], ["N", 0.6667, 0.6667, 0.2277], ["N", 0.8333, 1.0, 0.2277], ["N", 0.6667, 0.1667, 0.2277], ["N", 0.8333, 0.5, 0.2277], ["N", 0.0, 0.8333, 0.2277], ["N", 1.0, 0.3333, 0.2277], ["H", 0.3333, 1.0, 0.2487], ["H", 0.1667, 0.1667, 0.2487], ["H", 0.3333, 0.5, 0.2487], ["H", 0.5, 0.8333, 0.2487], ["H", 0.6667, 0.6667, 0.2487], ["H", 0.6667, 0.1667, 0.2487], ["H", 0.8333, 0.5, 0.2487], ["H", 0.0, 0.8333, 0.2487], ["H", 1.0, 0.3333, 0.2487], ["Nb", 0.6609, 0.1594, 0.9353], ["O", 0.628, 0.4071, 0.8704], ["O", 0.3309, 0.6283, 0.8642], ["O", 0.5097, 0.4697, 0.6204], ["Nb", 0.6351, 0.4221, 0.831], ["Nb", 0.427, 0.8273, 0.8629], ["N", 0.5185, 0.2017, 0.914], ["O", 0.8201, 0.3317, 0.9176], ["O", 0.4723, 0.7538, 0.8247], ["O", 0.8134, 0.2728, 0.6787], ["O", 0.229, 0.4352, 0.7611], ["O", 0.0552, 0.4124, 0.6565], ["O", 0.8548, 0.2222, 0.6167], ["O", 0.852, 0.1307, 0.7242], ["Mg", 0.794, 0.1432, 0.7619], ["O", 0.9861, 0.2157, 0.8259], ["O", 0.8939, 0.0608, 0.6669], ["O", 0.8482, 0.5182, 0.6593], ["O", 0.9606, 0.9826, 0.6165], ["Nb", 0.4376, 0.2614, 0.8806], ["O", 0.9831, 0.5057, 0.9651], ["O", 0.5429, 0.0496, 0.9637], ["N", 0.5732, 0.5553, 0.8241], ["N", 0.1126, 0.0114, 0.8257], ["O", 0.9544, 0.0177, 0.9045], ["O", 0.736, 0.8122, 0.9199], ["O", 0.8084, 0.6469, 0.6192], ["Nb", 0.8784, 0.3548, 0.6425], ["O", 0.8394, 0.9567, 0.85], ["Nb", 0.0891, 0.3209, 0.7902], ["Nb", 0.3951, 0.5319, 0.8396], ["O", 0.5862, 0.0057, 0.7085], ["O", 0.3326, 0.679, 0.6151], ["O", 0.6409, 0.3312, 0.963], ["O", 0.3659, 0.3229, 0.9144], ["O", 0.6628, 0.8224, 0.676], ["Nb", 0.7708, 0.0956, 0.6908], ["O", 0.0319, 0.1397, 0.7801], ["O", 0.5133, 0.7436, 0.9702], ["O", 0.4676, 0.2283, 0.8383], ["O", 0.2021, 0.3813, 0.6175], ["O", 0.8416, 0.2186, 0.9604], ["O", 0.7571, 0.0545, 0.8022], ["Nb", 0.669, 0.4787, 0.6451], ["Mg", 0.5516, 0.7913, 0.9292], ["O", 0.3779, 0.6107, 0.9228], ["O", 0.2496, 0.4405, 0.815], ["Mg", 0.7917, 0.408, 0.7815], ["O", 0.0502, 0.8316, 0.9148], ["O", 0.1193, 0.8217, 0.615], ["O", 0.4446, 0.44, 0.9609], ["O", 0.9351, 0.8116, 0.6609], ["O", 0.8532, 0.7194, 0.9608], ["O", 0.4014, 0.7671, 0.6653], ["Nb", 0.8378, 0.9021, 0.6451], ["O", 0.4597, 0.5171, 0.7174], ["Nb", 0.3202, 0.3332, 0.6382], ["Nb", 0.1811, 0.7758, 0.9225], ["Nb", 0.4743, 0.3675, 0.6985], ["O", 0.6182, 0.9523, 0.7624], ["Nb", 0.7927, 0.979, 0.887], ["O", 0.8436, 0.8396, 0.7955], ["O", 0.6645, 0.2207, 0.7619], ["O", 0.4679, 0.2791, 0.7321], ["O", 0.5619, 0.6308, 0.7698], ["O", 0.3871, 0.746, 0.7716], ["O", 0.0889, 0.5878, 0.9177], ["O", 0.6941, 0.3524, 0.6196], ["O", 0.8221, 0.1573, 0.8761], ["Nb", 0.0053, 0.7064, 0.6421], ["Nb", 0.4676, 0.279, 0.945], ["O", 0.3251, 0.1394, 0.7908], ["Nb", 0.9141, 0.8641, 0.9345], ["Nb", 0.5299, 0.891, 0.637], ["Nb", 0.3073, 0.0487, 0.8275], ["O", 0.6334, 0.0441, 0.6569], ["O", 0.6731, 0.0156, 0.92], ["Nb", 0.9832, 0.3949, 0.9368], ["O", 0.9988, 0.5305, 0.6174], ["N", 0.6697, 0.8508, 0.6202], ["Nb", 0.7265, 0.6471, 0.7889], ["O", 0.9449, 0.3465, 0.7789], ["O", 0.7565, 0.3076, 0.8274], ["O", 0.4513, 0.0192, 0.7981], ["N", 0.4145, 0.716, 0.7198], ["O", 0.2146, 0.8191, 0.96], ["N", 0.3441, 0.5209, 0.664], ["N", 0.3069, 0.1925, 0.618], ["Nb", 0.7774, 0.16, 0.8376], ["O", 0.576, 0.3253, 0.671], ["O", 0.1131, 0.3598, 0.9148], ["Nb", 0.2892, 0.4328, 0.9321], ["Nb", 0.4795, 0.1883, 0.7666], ["O", 0.3386, 0.8453, 0.8987], ["Nb", 0.2305, 0.5814, 0.647], ["Nb", 0.9582, 0.0165, 0.8158], ["O", 0.374, 0.3933, 0.8639], ["Nb", 0.3968, 0.6018, 0.7527], ["O", 0.3828, 0.0032, 0.7446], ["O", 0.3237, 0.1403, 0.9642], ["O", 0.9879, 0.0043, 0.9609], ["O", 0.7923, 0.5824, 0.7626], ["O", 0.3122, 0.2715, 0.6788], ["O", 0.138, 0.6852, 0.6618], ["Nb", 0.5492, 0.9235, 0.8036], ["O", 0.5996, 0.5558, 0.6747], ["O", 0.582, 0.8396, 0.8827], ["N", 0.5882, 0.0062, 0.8418], ["O", 0.8079, 0.5583, 0.8142], ["Nb", 0.4717, 0.9026, 0.7372], ["O", 0.293, 0.0915, 0.8702], ["O", 0.3086, 0.8881, 0.8424], ["Nb", 0.4901, 0.6646, 0.6867], ["O", 0.1713, 0.4013, 0.9645], ["O", 0.5821, 0.3533, 0.7911], ["O", 0.4619, 0.9728, 0.6134]]}, "structure_after_r2scan": {"lattice_angstrom": [[9.567, 5.524, 0.0], [-9.567, 5.524, 0.0], [0.0, 0.0, 48.442]], "sites_fractional": [["Ga", 0.9995, 0.5025, 0.5789], ["Ga", 0.162, 0.8316, 0.5781], ["Ga", 0.9945, 0.9967, 0.5794], ["Ga", 0.1673, 0.3335, 0.5797], ["Ga", 0.3334, 0.6657, 0.5774], ["Ga", 0.3277, 0.1615, 0.5801], ["Ga", 0.5003, 0.4946, 0.5804], ["Ga", 0.6658, 0.8336, 0.5804], ["Ga", 0.4944, 0.9952, 0.5775], ["Ga", 0.6662, 0.3298, 0.5799], ["Ga", 0.8282, 0.6624, 0.5803], ["Ga", 0.833, 0.168, 0.5794], ["N", 0.1662, 0.6665, 0.5655], ["N", 0.3281, 0.9976, 0.5656], ["N", 0.161, 0.1642, 0.5664], ["N", 0.3362, 0.4979, 0.5663], ["N", 0.5, 0.8309, 0.565], ["N", 0.4991, 0.3287, 0.5667], ["N", 0.6632, 0.6638, 0.5671], ["N", 0.8307, 0.0014, 0.5661], ["N", 0.6642, 0.1641, 0.5664], ["N", 0.8307, 0.4981, 0.5661], ["N", 0.9927, 0.8296, 0.5659], ["N", 0.0017, 0.3358, 0.5665], ["Ga", 0.1665, 0.6667, 0.5254], ["Ga", 0.3325, 0.0, 0.5255], ["Ga", 0.1656, 0.1662, 0.526], ["Ga", 0.3342, 0.4994, 0.5258], ["Ga", 0.5007, 0.833, 0.5253], ["Ga", 0.5001, 0.3328, 0.5262], ["Ga", 0.6661, 0.6663, 0.5263], ["Ga", 0.8329, 0.0002, 0.5259], ["Ga", 0.6667, 0.1668, 0.5258], ["Ga", 0.8328, 0.5001, 0.5259], ["Ga", 0.9984, 0.8327, 0.5257], ["Ga", 0.0006, 0.3338, 0.526], ["N", 0.0, 0.5, 0.5124], ["N", 0.1667, 0.8333, 0.5124], ["N", 0.0, 0.0, 0.5124], ["N", 0.1667, 0.3333, 0.5124], ["N", 0.3333, 0.6667, 0.5124], ["N", 0.3333, 0.1667, 0.5124], ["N", 0.5, 0.5, 0.5124], ["N", 0.6667, 0.8333, 0.5124], ["N", 0.5, 0.0, 0.5124], ["N", 0.6667, 0.3333, 0.5124], ["N", 0.8333, 0.6667, 0.5124], ["N", 0.8333, 0.1667, 0.5124], ["Ga", 0.0, 0.5, 0.472], ["Ga", 0.1667, 0.8333, 0.472], ["Ga", 0.0, 0.0, 0.472], ["Ga", 0.1667, 0.3333, 0.472], ["Ga", 0.3333, 0.6667, 0.472], ["Ga", 0.3333, 0.1667, 0.472], ["Ga", 0.5, 0.5, 0.472], ["Ga", 0.6667, 0.8333, 0.472], ["Ga", 0.5, 0.0, 0.472], ["Ga", 0.6667, 0.3333, 0.472], ["Ga", 0.8333, 0.6667, 0.472], ["Ga", 0.8333, 0.1667, 0.472], ["N", 0.1667, 0.6667, 0.4588], ["N", 0.3333, 1.0, 0.4588], ["N", 0.1667, 0.1667, 0.4588], ["N", 0.3333, 0.5, 0.4588], ["N", 0.5, 0.8333, 0.4588], ["N", 0.5, 0.3333, 0.4588], ["N", 0.6667, 0.6667, 0.4588], ["N", 0.8333, 1.0, 0.4588], ["N", 0.6667, 0.1667, 0.4588], ["N", 0.8333, 0.5, 0.4588], ["N", 0.0, 0.8333, 0.4588], ["N", 1.0, 0.3333, 0.4588], ["Ga", 0.1667, 0.6667, 0.4184], ["Ga", 0.3333, 1.0, 0.4184], ["Ga", 0.1667, 0.1667, 0.4184], ["Ga", 0.3333, 0.5, 0.4184], ["Ga", 0.5, 0.8333, 0.4184], ["Ga", 0.5, 0.3333, 0.4184], ["Ga", 0.6667, 0.6667, 0.4184], ["Ga", 0.8333, 1.0, 0.4184], ["Ga", 0.6667, 0.1667, 0.4184], ["Ga", 0.8333, 0.5, 0.4184], ["Ga", 0.0, 0.8333, 0.4184], ["Ga", 1.0, 0.3333, 0.4184], ["N", 0.0, 0.5, 0.4051], ["N", 0.1667, 0.8333, 0.4051], ["N", 0.0, 0.0, 0.4051], ["N", 0.1667, 0.3333, 0.4051], ["N", 0.3333, 0.6667, 0.4051], ["N", 0.3333, 0.1667, 0.4051], ["N", 0.5, 0.5, 0.4051], ["N", 0.6667, 0.8333, 0.4051], ["N", 0.5, 0.0, 0.4051], ["N", 0.6667, 0.3333, 0.4051], ["N", 0.8333, 0.6667, 0.4051], ["N", 0.8333, 0.1667, 0.4051], ["Ga", 0.0, 0.5, 0.3647], ["Ga", 0.1667, 0.8333, 0.3647], ["Ga", 0.0, 0.0, 0.3647], ["Ga", 0.1667, 0.3333, 0.3647], ["Ga", 0.3333, 0.6667, 0.3647], ["Ga", 0.3333, 0.1667, 0.3647], ["Ga", 0.5, 0.5, 0.3647], ["Ga", 0.6667, 0.8333, 0.3647], ["Ga", 0.5, 0.0, 0.3647], ["Ga", 0.6667, 0.3333, 0.3647], ["Ga", 0.8333, 0.6667, 0.3647], ["Ga", 0.8333, 0.1667, 0.3647], ["N", 0.1667, 0.6667, 0.3515], ["N", 0.3333, 1.0, 0.3515], ["N", 0.1667, 0.1667, 0.3515], ["N", 0.3333, 0.5, 0.3515], ["N", 0.5, 0.8333, 0.3515], ["N", 0.5, 0.3333, 0.3515], ["N", 0.6667, 0.6667, 0.3515], ["N", 0.8333, 1.0, 0.3515], ["N", 0.6667, 0.1667, 0.3515], ["N", 0.8333, 0.5, 0.3515], ["N", 0.0, 0.8333, 0.3515], ["N", 1.0, 0.3333, 0.3515], ["H", 0.3333, 1.0, 0.3305], ["H", 0.1667, 0.1667, 0.3305], ["H", 0.3333, 0.5, 0.3305], ["H", 0.5, 0.8333, 0.3305], ["H", 0.6667, 0.6667, 0.3305], ["H", 0.6667, 0.1667, 0.3305], ["H", 0.8333, 0.5, 0.3305], ["H", 0.0, 0.8333, 0.3305], ["H", 1.0, 0.3333, 0.3305], ["Ga", 0.0047, 0.5026, 0.002], ["Ga", 0.1777, 0.8309, 0.9974], ["Ga", 0.9994, 0.999, 0.9989], ["Ga", 0.1689, 0.3416, 0.0008], ["Ga", 0.3594, 0.6799, 0.9987], ["Ga", 0.3299, 0.1627, 0.0027], ["Ga", 0.497, 0.4966, 0.998], ["Ga", 0.6501, 0.8243, 0.999], ["Ga", 0.5069, 0.009, 0.0014], ["Ga", 0.6707, 0.3375, 0.0014], ["Ga", 0.8384, 0.6715, 0.9985], ["Ga", 0.8356, 0.171, 0.9989], ["N", 0.1791, 0.6676, 0.012], ["N", 0.3345, 0.9981, 0.0135], ["N", 0.1642, 0.1694, 0.0125], ["N", 0.339, 0.5052, 0.0131], ["N", 0.5036, 0.8462, 0.0161], ["N", 0.4996, 0.3329, 0.0136], ["N", 0.6666, 0.664, 0.0116], ["N", 0.8277, 0.9958, 0.0105], ["N", 0.674, 0.1743, 0.0142], ["N", 0.8365, 0.5061, 0.0132], ["N", 0.01, 0.8359, 0.0117], ["N", 0.0003, 0.3329, 0.0141], ["Ga", 0.1698, 0.6678, 0.0528], ["Ga", 0.3332, 0.9984, 0.0537], ["Ga", 0.1656, 0.167, 0.0534], ["Ga", 0.3347, 0.5014, 0.0533], ["Ga", 0.5001, 0.8346, 0.0548], ["Ga", 0.5003, 0.3342, 0.0537], ["Ga", 0.6665, 0.6659, 0.0526], ["Ga", 0.8315, 0.9991, 0.0523], ["Ga", 0.6679, 0.1675, 0.0539], ["Ga", 0.8334, 0.5012, 0.0536], ["Ga", 0.002, 0.8335, 0.0526], ["Ga", 0.9995, 0.3327, 0.0539], ["N", 0.0, 0.5, 0.0668], ["N", 0.1667, 0.8333, 0.0668], ["N", 0.0, 0.0, 0.0668], ["N", 0.1667, 0.3333, 0.0668], ["N", 0.3333, 0.6667, 0.0668], ["N", 0.3333, 0.1667, 0.0668], ["N", 0.5, 0.5, 0.0668], ["N", 0.6667, 0.8333, 0.0668], ["N", 0.5, 0.0, 0.0668], ["N", 0.6667, 0.3333, 0.0668], ["N", 0.8333, 0.6667, 0.0668], ["N", 0.8333, 0.1667, 0.0668], ["Ga", 0.0, 0.5, 0.1072], ["Ga", 0.1667, 0.8333, 0.1072], ["Ga", 0.0, 0.0, 0.1072], ["Ga", 0.1667, 0.3333, 0.1072], ["Ga", 0.3333, 0.6667, 0.1072], ["Ga", 0.3333, 0.1667, 0.1072], ["Ga", 0.5, 0.5, 0.1072], ["Ga", 0.6667, 0.8333, 0.1072], ["Ga", 0.5, 0.0, 0.1072], ["Ga", 0.6667, 0.3333, 0.1072], ["Ga", 0.8333, 0.6667, 0.1072], ["Ga", 0.8333, 0.1667, 0.1072], ["N", 0.1667, 0.6667, 0.1204], ["N", 0.3333, 1.0, 0.1204], ["N", 0.1667, 0.1667, 0.1204], ["N", 0.3333, 0.5, 0.1204], ["N", 0.5, 0.8333, 0.1204], ["N", 0.5, 0.3333, 0.1204], ["N", 0.6667, 0.6667, 0.1204], ["N", 0.8333, 1.0, 0.1204], ["N", 0.6667, 0.1667, 0.1204], ["N", 0.8333, 0.5, 0.1204], ["N", 0.0, 0.8333, 0.1204], ["N", 1.0, 0.3333, 0.1204], ["Ga", 0.1667, 0.6667, 0.1608], ["Ga", 0.3333, 1.0, 0.1608], ["Ga", 0.1667, 0.1667, 0.1608], ["Ga", 0.3333, 0.5, 0.1608], ["Ga", 0.5, 0.8333, 0.1608], ["Ga", 0.5, 0.3333, 0.1608], ["Ga", 0.6667, 0.6667, 0.1608], ["Ga", 0.8333, 1.0, 0.1608], ["Ga", 0.6667, 0.1667, 0.1608], ["Ga", 0.8333, 0.5, 0.1608], ["Ga", 0.0, 0.8333, 0.1608], ["Ga", 1.0, 0.3333, 0.1608], ["N", 0.0, 0.5, 0.1741], ["N", 0.1667, 0.8333, 0.1741], ["N", 0.0, 0.0, 0.1741], ["N", 0.1667, 0.3333, 0.1741], ["N", 0.3333, 0.6667, 0.1741], ["N", 0.3333, 0.1667, 0.1741], ["N", 0.5, 0.5, 0.1741], ["N", 0.6667, 0.8333, 0.1741], ["N", 0.5, 0.0, 0.1741], ["N", 0.6667, 0.3333, 0.1741], ["N", 0.8333, 0.6667, 0.1741], ["N", 0.8333, 0.1667, 0.1741], ["Ga", 0.0, 0.5, 0.2145], ["Ga", 0.1667, 0.8333, 0.2145], ["Ga", 0.0, 0.0, 0.2145], ["Ga", 0.1667, 0.3333, 0.2145], ["Ga", 0.3333, 0.6667, 0.2145], ["Ga", 0.3333, 0.1667, 0.2145], ["Ga", 0.5, 0.5, 0.2145], ["Ga", 0.6667, 0.8333, 0.2145], ["Ga", 0.5, 0.0, 0.2145], ["Ga", 0.6667, 0.3333, 0.2145], ["Ga", 0.8333, 0.6667, 0.2145], ["Ga", 0.8333, 0.1667, 0.2145], ["N", 0.1667, 0.6667, 0.2277], ["N", 0.3333, 1.0, 0.2277], ["N", 0.1667, 0.1667, 0.2277], ["N", 0.3333, 0.5, 0.2277], ["N", 0.5, 0.8333, 0.2277], ["N", 0.5, 0.3333, 0.2277], ["N", 0.6667, 0.6667, 0.2277], ["N", 0.8333, 1.0, 0.2277], ["N", 0.6667, 0.1667, 0.2277], ["N", 0.8333, 0.5, 0.2277], ["N", 0.0, 0.8333, 0.2277], ["N", 1.0, 0.3333, 0.2277], ["H", 0.3333, 1.0, 0.2487], ["H", 0.1667, 0.1667, 0.2487], ["H", 0.3333, 0.5, 0.2487], ["H", 0.5, 0.8333, 0.2487], ["H", 0.6667, 0.6667, 0.2487], ["H", 0.6667, 0.1667, 0.2487], ["H", 0.8333, 0.5, 0.2487], ["H", 0.0, 0.8333, 0.2487], ["H", 1.0, 0.3333, 0.2487], ["Nb", 0.664, 0.1449, 0.9355], ["O", 0.6252, 0.375, 0.8703], ["O", 0.3288, 0.5979, 0.8645], ["O", 0.5074, 0.4599, 0.6202], ["Nb", 0.6273, 0.3808, 0.8309], ["Nb", 0.4279, 0.797, 0.8621], ["N", 0.5181, 0.1842, 0.9151], ["O", 0.8219, 0.3147, 0.9176], ["O", 0.4756, 0.7133, 0.8257], ["O", 0.8036, 0.259, 0.6779], ["O", 0.2275, 0.402, 0.762], ["O", 0.0505, 0.397, 0.6566], ["O", 0.8496, 0.2098, 0.6169], ["O", 0.8726, 0.1371, 0.7242], ["Mg", 0.7997, 0.1082, 0.7619], ["O", 0.9851, 0.1838, 0.8266], ["O", 0.8869, 0.0344, 0.6693], ["O", 0.8441, 0.5048, 0.6589], ["O", 0.9555, 0.9696, 0.6169], ["Nb", 0.4342, 0.235, 0.8813], ["O", 0.9847, 0.4925, 0.965], ["O", 0.5459, 0.0383, 0.9641], ["N", 0.5674, 0.5138, 0.8232], ["N", 0.0994, 0.9752, 0.8284], ["O", 0.9541, 0.0021, 0.9047], ["O", 0.7375, 0.7944, 0.9203], ["O", 0.8032, 0.6357, 0.6192], ["Nb", 0.8751, 0.3431, 0.6428], ["O", 0.8297, 0.9283, 0.8508], ["Nb", 0.0868, 0.2863, 0.7911], ["Nb", 0.3934, 0.5023, 0.8396], ["O", 0.606, 0.9694, 0.711], ["O", 0.3335, 0.6656, 0.6155], ["O", 0.6445, 0.3235, 0.9631], ["O", 0.3702, 0.3089, 0.9147], ["O", 0.6556, 0.7765, 0.6719], ["Nb", 0.7789, 0.0894, 0.6921], ["O", 0.0325, 0.105, 0.781], ["O", 0.5146, 0.7369, 0.9703], ["O", 0.4585, 0.1915, 0.8401], ["O", 0.2018, 0.366, 0.6179], ["O", 0.8426, 0.2054, 0.9608], ["O", 0.7638, 0.0207, 0.8022], ["Nb", 0.6648, 0.4648, 0.644], ["Mg", 0.5513, 0.7752, 0.9291], ["O", 0.3767, 0.5937, 0.9236], ["O", 0.2462, 0.4058, 0.8159], ["Mg", 0.7881, 0.3681, 0.7826], ["O", 0.0516, 0.8158, 0.9148], ["O", 0.1163, 0.8093, 0.615], ["O", 0.4429, 0.4287, 0.9612], ["O", 0.9349, 0.7956, 0.6609], ["O", 0.8537, 0.7053, 0.9609], ["O", 0.3988, 0.7406, 0.6661], ["Nb", 0.8322, 0.8813, 0.6455], ["O", 0.4493, 0.478, 0.7171], ["Nb", 0.3191, 0.3143, 0.6386], ["Nb", 0.1847, 0.7618, 0.9222], ["Nb", 0.4695, 0.3279, 0.6982], ["O", 0.6456, 0.9057, 0.7611], ["Nb", 0.7887, 0.9555, 0.8879], ["O", 0.8339, 0.8022, 0.7973], ["O", 0.6662, 0.1826, 0.7607], ["O", 0.4659, 0.239, 0.7318], ["O", 0.5607, 0.5823, 0.7688], ["O", 0.4067, 0.7124, 0.772], ["O", 0.0909, 0.5737, 0.918], ["O", 0.6891, 0.3402, 0.6187], ["O", 0.8138, 0.1317, 0.8759], ["Nb", 0.0055, 0.6916, 0.6422], ["Nb", 0.4713, 0.2696, 0.9455], ["O", 0.3287, 0.0737, 0.7935], ["Nb", 0.9176, 0.8498, 0.9347], ["Nb", 0.5275, 0.8708, 0.638], ["Nb", 0.2883, 0.0107, 0.8315], ["O", 0.6309, 0.0151, 0.6599], ["O", 0.6739, 0.9984, 0.9205], ["Nb", 0.9863, 0.3813, 0.9369], ["O", 0.9966, 0.5193, 0.6173], ["N", 0.6669, 0.8387, 0.6194], ["Nb", 0.7257, 0.6085, 0.7895], ["O", 0.9429, 0.3112, 0.7798], ["O", 0.7465, 0.2673, 0.8257], ["O", 0.4781, 0.9697, 0.7897], ["N", 0.4161, 0.6845, 0.7203], ["O", 0.2186, 0.8082, 0.9598], ["N", 0.3302, 0.492, 0.665], ["N", 0.3079, 0.1781, 0.6178], ["Nb", 0.77, 0.1224, 0.8374], ["O", 0.5706, 0.2994, 0.6687], ["O", 0.1135, 0.3462, 0.9139], ["Nb", 0.2876, 0.4149, 0.9316], ["Nb", 0.4817, 0.1432, 0.7662], ["O", 0.3375, 0.8242, 0.8976], ["Nb", 0.2285, 0.5632, 0.647], ["Nb", 0.9485, 0.9827, 0.8164], ["O", 0.3737, 0.3659, 0.8644], ["Nb", 0.3995, 0.5573, 0.7517], ["O", 0.3908, 0.9678, 0.7413], ["O", 0.3264, 0.1319, 0.9646], ["O", 0.9907, 0.9911, 0.9608], ["O", 0.7943, 0.5451, 0.7635], ["O", 0.3072, 0.2437, 0.6784], ["O", 0.1378, 0.6701, 0.6617], ["Nb", 0.5613, 0.8747, 0.8006], ["O", 0.5845, 0.518, 0.6752], ["O", 0.5763, 0.8123, 0.8845], ["N", 0.5838, 0.9665, 0.8403], ["O", 0.802, 0.5168, 0.8145], ["Nb", 0.483, 0.8664, 0.7394], ["O", 0.2842, 0.0612, 0.8731], ["O", 0.3022, 0.8541, 0.8411], ["Nb", 0.4831, 0.6333, 0.6862], ["O", 0.1641, 0.3807, 0.9636], ["O", 0.5732, 0.306, 0.7908], ["O", 0.467, 0.9607, 0.6144]]}, "definitions": "The barrier for holes is the channel's valence edge less the insulator's, and that for electrons is the insulator's conduction edge less the channel's. By our own rule, the glass's valence edge passes over one filled level for every 20 anions, which in oxides usually puts it 0.2 to 0.7 eV under the highest, and with nitrogen can put it further. Its conduction edge passes over up to as many empty levels that are spread over fewer than ten atoms.", "run_times": ["r²SCAN and HSE06 on the channel's crystal (4 atoms): 11 s on 16 vCPUs (Intel Xeon).", "melt, quench and vibrations of the glass with PET-MAD, 6 runs (97 atoms): 2,249 to 3,621 s each on 4 vCPUs (AMD EPYC).", "r²SCAN relaxation of the glass in the DFT code, 6 runs (97 atoms): 188 to 632 s each on 16 vCPUs (Intel Xeon).", "levels of the glass in the DFT code, once with HSE06 and twice with dielectric-dependent PBE0, 6 runs (97 atoms): 363 to 1,350 s each on 16 vCPUs (Intel Xeon).", "melt and quench of the insulator on the channel with PET-MAD, 10 runs (284 atoms): 697 to 2,693 s each on 16 vCPUs (AMD EPYC, Intel Xeon).", "r²SCAN relaxation of the stack in the DFT code, 10 runs (374 atoms): 374 to 1,761 s each on 16 vCPUs (Intel Xeon)."]}